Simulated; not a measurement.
{"material": "LaIr₅ on BAs(001)", "family": "metallic compounds on III–V and II–VI semiconductors", "design": {"semiconductor": "BAs", "face": "(001)", "contact": "LaIr5"}, "name": "LaIr₅ on BAs(001)", "semiconductor": "BAs", "semiconductor_face": "(001)", "contact": "LaIr5", "contact_structure": "relaxed from COD 1523280", "contact_space_group": "P6/mmm", "spin": "none, so any magnetic order is left out", "terminating_element": null, "segregated_element": null, "method": "Periodic cells of alternating semiconductor and contact, each with two interfaces and its own orientation of the contact, which takes the strain. The learned potential PET-MAD chose each cell's endings and arrangement. Our DFT code then relaxed all but the semiconductor's middle in r²SCAN (PAW, 480 eV). A barrier joins r²SCAN's Fermi level to the bulk's HSE06 band edges through the electrostatic potential in that middle, with spin–orbit coupling in the valence edge. It and the interface energy are means of the cell's two interfaces. The interface energy is against the bulk semiconductor and the strained contact, whose strain energy is the learned potential's, at the chemical potentials given, which are in the middle of any range that is left free, and against the pure element for any added atoms. That with no reservoir has each cell at the potentials that favour it least, of those that the two crystals allow. A relaxation has settled once its forces are under 0.12 eV/Å and the next step promises under 0.03 eV, or once they are under 0.35 eV/Å and two steps have gained under 0.03 eV.", "check_against_measurements": {"summary": "This method failed its comparison with measurements on such contacts. Against 47 published barriers of cleanly laid contacts on III–V crystals, nearly all pure metals and two on an antimony-covered face, it was 0.30 eV off (root mean square), and 0.19 eV too low on average. The difference between two contacts on one crystal was 0.22 eV off, which is worse than the 0.17 eV of predicting none, though the difference between two semiconductors under one metal did beat that. These compounds, the ordered alloys and interface energies are unchecked. So these values are this method's, and aren't known to be a real contact's.", "properties": {}}, "notes": ["arsenic's chemical potential is against its layers as r²SCAN relaxed them, which lie much further apart than in grey arsenic", "every interface is clean and at 0 K; the search lets the outer 3 to 4 Å of each crystal mix, which for a reactive metal can take up most or all of the contact, as that may be only 11 Å thick", "the search is short and can miss the lowest arrangement, and the barriers have no image lowering or band bending", "the k-mesh is shifted to leave out the zone's centre, so states at a band's very edge aren't sampled; a negative barrier means that the Fermi level lies in the band, and its size is rough", "VASP supplied the band edges' small steps from the k-mesh to the true extrema, and the spin–orbit shift"], "caution": "Some of these results are doubtful; see the notes after them.", "electron_barrier_eV": 1.15, "hole_barrier_eV": 0.61, "hse06_band_gap_eV": 1.76, "interface_energy_J_per_m2": -0.29, "interface_energy_with_no_reservoir_J_per_m2": 0.23, "values_are": "means over the cells", "cells_without_a_result": 0, "barrier_standard_error_eV": 0.1, "barrier_standard_error_is": "from the difference between a cell's two interfaces", "chemical_potentials_against_the_elements_eV": {"B": -0.1, "As": -0.1, "La": -0.94, "Ir": -0.19}, "cells": [{"contact_face": "(11-21)", "contact_strains_percent": [3.2, -5.5], "area_angstrom2": 45.8, "formula": "As44B41Ir28La9", "electron_barrier_eV": 1.16, "hole_barrier_eV": 0.6, "interface_energy_J_per_m2": -0.46, "rough_electron_barriers_at_the_semiconductors_upper_and_lower_faces_from_the_field_in_its_middle_eV": [0.97, 1.34], "k_mesh": [4, 4, 1], "largest_force_eV_per_angstrom": 0.09, "relaxation_settled": true, "thickest_mixed_layer_angstrom": 1.6, "contact_atoms": 37, "contact_atoms_over_3.6_angstrom_from_the_semiconductors": 26, "structure_from_the_learned_potential": {"lattice_angstrom": [[6.769, 0.0, 0.0], [0.0, 6.769, 0.0], [3.408, -1.029, 41.622]], "species": ["La", "Ir", "Ir", "Ir", "Ir", "Ir", "B", "La", "Ir", "Ir", "Ir", "La", "As", "As", "As", "As", "B", "B", "B", "B", "As", "As", "As", "As", "B", "B", "B", "B", "As", "As", "As", "As", "B", "B", "B", "B", "As", "As", "As", "As", "B", "B", "B", "B", "As", "As", "As", "As", "B", "B", "B", "B", "As", "As", "As", "As", "B", "B", "B", "B", "As", "As", "As", "As", "B", "B", "B", "B", "As", "As", "As", "As", "B", "B", "B", "B", "As", "As", "As", "As", "B", "B", "B", "B", "As", "As", "As", "As", "B", "B", "B", "B", "As", "As", "As", "As", "La", "La", "Ir", "Ir", "Ir", "Ir", "La", "Ir", "Ir", "Ir", "Ir", "Ir", "La", "Ir", "La", "Ir", "Ir", "Ir", "Ir", "Ir", "La", "Ir", "Ir", "Ir", "Ir", "Ir"], "cartesian_positions_angstrom": [[4.765, 4.686, -16.434], [4.758, 1.304, -16.115], [1.524, 4.716, -16.121], [0.382, 2.29, -15.73], [2.287, 0.344, -15.572], [6.546, 6.521, -15.068], [0.309, 4.043, -14.559], [3.293, 2.891, -13.907], [4.096, 6.673, -13.924], [1.661, 5.352, -13.401], [5.686, 4.793, -13.21], [6.763, 1.619, -12.926], [4.954, 6.583, -11.443], [1.735, 3.62, -11.404], [1.738, 6.662, -11.34], [5.088, 3.414, -11.303], [6.743, 6.736, -10.225], [0.032, 3.407, -10.166], [3.384, 3.454, -10.154], [3.37, 6.716, -10.138], [0.016, 1.678, -9.017], [3.386, 1.698, -9.009], [6.754, 5.085, -8.956], [3.389, 5.084, -8.898], [5.086, 1.701, -7.806], [1.696, 1.679, -7.798], [1.681, 5.083, -7.757], [5.082, 5.08, -7.745], [1.684, 3.375, -6.587], [5.086, 0.015, -6.58], [1.694, 6.775, -6.574], [5.085, 3.378, -6.578], [3.383, 3.379, -5.389], [3.389, 6.775, -5.384], [0.002, 3.377, -5.38], [0.003, 6.778, -5.38], [3.386, 5.076, -4.193], [3.385, 1.694, -4.186], [0.0, 5.078, -4.19], [0.001, 1.693, -4.181], [5.077, 1.692, -2.992], [5.077, 5.077, -2.992], [1.692, 1.692, -2.992], [1.692, 5.077, -2.992], [5.077, 3.384, -1.795], [5.077, 6.769, -1.795], [1.692, 3.384, -1.795], [1.692, 6.769, -1.795], [0.0, 6.769, -0.598], [0.0, 3.384, -0.598], [3.384, 6.769, -0.598], [3.384, 3.384, -0.598], [0.0, 1.692, 0.598], [0.0, 5.077, 0.598], [3.384, 1.692, 0.598], [3.384, 5.077, 0.598], [1.692, 5.077, 1.795], [1.692, 1.692, 1.795], [5.077, 5.077, 1.795], [5.077, 1.692, 1.795], [1.692, 6.769, 2.992], [1.692, 3.384, 2.992], [5.077, 6.769, 2.992], [5.077, 3.384, 2.992], [3.383, 3.383, 4.195], [3.383, 6.769, 4.196], [0.0, 3.383, 4.181], [-0.0, 6.768, 4.181], [3.384, 5.076, 5.397], [3.382, 1.692, 5.4], [0.0, 5.076, 5.369], [0.0, 1.691, 5.37], [5.097, 5.075, 6.575], [5.096, 1.69, 6.578], [1.669, 1.69, 6.585], [1.67, 5.075, 6.582], [5.102, 6.765, 7.769], [5.102, 3.385, 7.769], [1.665, 3.384, 7.781], [1.664, 6.766, 7.782], [3.391, 6.765, 8.905], [3.39, 3.384, 8.907], [6.757, -0.001, 9.042], [6.758, 3.379, 9.038], [3.397, 1.689, 10.046], [3.388, 5.076, 10.059], [6.752, 1.692, 10.272], [6.752, 5.07, 10.272], [1.794, 1.69, 11.319], [1.787, 5.076, 11.344], [4.966, 1.695, 11.394], [4.96, 5.069, 11.399], [2.086, 3.354, 12.519], [2.068, 0.03, 12.528], [4.648, 0.008, 12.606], [4.622, 3.37, 12.612], [0.101, 5.066, 13.944], [6.714, 1.779, 14.449], [4.468, 3.12, 16.268], [0.92, 6.727, 16.325], [0.174, 4.215, 16.457], [2.035, 2.457, 16.415], [3.858, 6.1, 16.474], [6.339, 1.807, 17.718], [3.802, 1.672, 18.288], [6.217, 6.064, 18.319], [5.027, 3.87, 18.786], [1.616, 0.536, 18.884], [1.742, 3.95, 18.997], [3.926, 6.178, 19.761], [6.036, 1.503, 20.821], [4.019, 3.913, 21.212], [2.89, 1.694, 20.85], [6.241, 5.085, 20.778], [1.659, 6.247, 21.261], [1.552, 3.779, 22.135], [3.84, 6.078, 23.322], [1.432, 1.288, 23.047], [0.152, 5.888, 23.489], [3.615, 2.512, 23.469], [5.836, 3.671, 22.983], [5.997, 1.478, 24.402]]}, "structure_relaxed_in_r2scan": {"lattice_angstrom": [[6.769, 0.0, 0.0], [0.0, 6.769, 0.0], [3.406, -1.043, 41.982]], "species": ["La", "Ir", "Ir", "Ir", "Ir", "Ir", "B", "La", "Ir", "Ir", "Ir", "La", "As", "As", "As", "As", "B", "B", "B", "B", "As", "As", "As", "As", "B", "B", "B", "B", "As", "As", "As", "As", "B", "B", "B", "B", "As", "As", "As", "As", "B", "B", "B", "B", "As", "As", "As", "As", "B", "B", "B", "B", "As", "As", "As", "As", "B", "B", "B", "B", "As", "As", "As", "As", "B", "B", "B", "B", "As", "As", "As", "As", "B", "B", "B", "B", "As", "As", "As", "As", "B", "B", "B", "B", "As", "As", "As", "As", "B", "B", "B", "B", "As", "As", "As", "As", "La", "La", "Ir", "Ir", "Ir", "Ir", "La", "Ir", "Ir", "Ir", "Ir", "Ir", "La", "Ir", "La", "Ir", "Ir", "Ir", "Ir", "Ir", "La", "Ir", "Ir", "Ir", "Ir", "Ir"], "cartesian_positions_angstrom": [[4.684, 4.681, -16.431], [4.697, 1.306, -16.186], [1.445, 4.739, -16.166], [0.35, 2.309, -15.763], [2.233, 0.388, -15.674], [6.51, 6.517, -15.116], [0.254, 4.105, -14.564], [3.291, 2.937, -13.941], [4.028, 6.716, -13.974], [1.649, 5.325, -13.391], [5.618, 4.819, -13.193], [6.77, 1.645, -12.982], [4.937, 6.546, -11.507], [1.731, 3.591, -11.427], [1.735, 6.684, -11.365], [5.073, 3.34, -11.32], [6.741, 6.74, -10.261], [0.027, 3.41, -10.184], [3.378, 3.454, -10.17], [3.375, 6.709, -10.17], [0.019, 1.678, -9.026], [3.383, 1.694, -9.026], [6.742, 5.087, -8.989], [3.385, 5.08, -8.92], [5.082, 1.699, -7.82], [1.698, 1.673, -7.806], [1.672, 5.088, -7.775], [5.078, 5.08, -7.757], [1.682, 3.375, -6.602], [5.082, 0.014, -6.591], [1.691, 6.773, -6.584], [5.082, 3.377, -6.591], [3.381, 3.379, -5.399], [3.387, 6.773, -5.391], [-0.001, 3.376, -5.389], [0.0, 6.779, -5.387], [3.386, 5.076, -4.197], [3.383, 1.692, -4.192], [-0.0, 5.077, -4.196], [0.001, 1.693, -4.186], [5.077, 1.692, -2.992], [5.077, 5.077, -2.992], [1.692, 1.692, -2.992], [1.692, 5.077, -2.992], [5.077, 3.384, -1.795], [5.077, 6.769, -1.795], [1.692, 3.384, -1.795], [1.692, 6.769, -1.795], [0.0, 6.769, -0.598], [0.0, 3.384, -0.598], [3.384, 6.769, -0.598], [3.384, 3.384, -0.598], [0.0, 1.692, 0.598], [0.0, 5.077, 0.598], [3.384, 1.692, 0.598], [3.384, 5.077, 0.598], [1.692, 5.077, 1.795], [1.692, 1.692, 1.795], [5.077, 5.077, 1.795], [5.077, 1.692, 1.795], [1.692, 6.769, 2.992], [1.692, 3.384, 2.992], [5.077, 6.769, 2.992], [5.077, 3.384, 2.992], [3.386, 3.384, 4.201], [3.386, 6.769, 4.202], [0.002, 3.384, 4.184], [0.003, 6.769, 4.184], [3.388, 5.076, 5.411], [3.387, 1.692, 5.41], [0.005, 5.077, 5.377], [0.005, 1.692, 5.38], [5.107, 5.077, 6.592], [5.104, 1.692, 6.594], [1.676, 1.692, 6.599], [1.674, 5.077, 6.597], [5.107, 6.767, 7.793], [5.108, 3.386, 7.794], [1.672, 3.386, 7.803], [1.67, 6.768, 7.801], [3.394, 6.767, 8.93], [3.398, 3.387, 8.933], [6.769, -0.001, 9.066], [6.77, 3.387, 9.067], [3.4, 1.691, 10.089], [3.392, 5.079, 10.104], [6.766, 1.692, 10.299], [6.765, 5.078, 10.303], [1.806, 1.695, 11.374], [1.8, 5.076, 11.398], [4.974, 1.698, 11.425], [4.971, 5.074, 11.431], [2.105, 3.359, 12.598], [2.099, 0.028, 12.598], [4.653, 0.015, 12.654], [4.653, 3.374, 12.655], [0.112, 5.089, 14.169], [6.831, 1.798, 14.708], [4.333, 3.098, 16.611], [0.725, 6.706, 16.586], [0.026, 4.224, 16.688], [1.897, 2.438, 16.739], [3.752, 6.156, 16.761], [6.23, 1.805, 17.952], [3.7, 1.634, 18.599], [6.064, 6.036, 18.602], [4.948, 3.836, 19.1], [1.509, 0.502, 19.13], [1.624, 3.93, 19.252], [3.798, 6.114, 20.13], [5.925, 1.473, 21.109], [3.946, 3.849, 21.532], [2.731, 1.686, 21.117], [6.146, 5.03, 21.094], [1.534, 6.248, 21.538], [1.45, 3.765, 22.426], [3.706, 6.004, 23.645], [1.359, 1.265, 23.299], [0.124, 5.863, 23.792], [3.547, 2.468, 23.774], [5.733, 3.67, 23.293], [5.932, 1.452, 24.686]]}}, {"contact_face": "(10-10)", "contact_strains_percent": [6.0, -6.2], "area_angstrom2": 68.7, "formula": "As61B56Ir47La13", "electron_barrier_eV": 1.23, "hole_barrier_eV": 0.53, "interface_energy_J_per_m2": -0.54, "rough_electron_barriers_at_the_semiconductors_upper_and_lower_faces_from_the_field_in_its_middle_eV": [1.03, 1.43], "k_mesh": [4, 4, 1], "largest_force_eV_per_angstrom": 0.087, "relaxation_settled": true, "thickest_mixed_layer_angstrom": 0.1, "contact_atoms": 60, "contact_atoms_over_3.6_angstrom_from_the_semiconductors": 44, "structure_from_the_learned_potential": {"lattice_angstrom": [[6.769, 0.0, 0.0], [0.0, 10.154, 0.0], [-0.261, 3.347, 40.266]], "species": ["Ir", "Ir", "Ir", "Ir", "Ir", "Ir", "Ir", "Ir", "Ir", "Ir", "Ir", "Ir", "La", "La", "La", "Ir", "Ir", "Ir", "B", "B", "As", "As", "As", "As", "As", "As", "B", "B", "B", "B", "B", "B", "As", "As", "As", "As", "As", "As", "B", "B", "B", "B", "B", "B", "As", "As", "As", "As", "As", "As", "B", "B", "B", "B", "B", "B", "As", "As", "As", "As", "As", "As", "B", "B", "B", "B", "B", "B", "As", "As", "As", "As", "As", "As", "B", "B", "B", "B", "B", "B", "As", "As", "As", "As", "As", "As", "B", "B", "B", "B", "B", "B", "As", "As", "As", "As", "As", "As", "B", "B", "B", "B", "B", "B", "As", "As", "As", "As", "As", "As", "B", "B", "B", "B", "B", "B", "As", "As", "As", "As", "As", "As", "B", "B", "B", "B", "B", "B", "As", "As", "As", "As", "As", "As", "As", "La", "Ir", "La", "Ir", "La", "La", "Ir", "Ir", "Ir", "Ir", "Ir", "Ir", "Ir", "Ir", "Ir", "Ir", "Ir", "Ir", "La", "La", "La", "Ir", "Ir", "Ir", "Ir", "Ir", "Ir", "Ir", "Ir", "Ir", "Ir", "Ir", "Ir", "Ir", "Ir", "Ir", "La", "La", "La", "Ir", "Ir", "Ir"], "cartesian_positions_angstrom": [[0.109, 6.71, -14.598], [2.536, 3.568, -14.272], [4.376, 9.957, -14.111], [4.716, 2.375, -13.672], [2.203, 1.018, -13.622], [6.805, 4.13, -13.662], [0.142, 9.364, -13.54], [4.617, 7.412, -13.591], [2.301, 6.092, -13.507], [4.458, 4.831, -12.777], [2.516, 8.7, -12.661], [0.057, 1.683, -12.511], [0.052, 6.802, -11.562], [2.254, 3.367, -11.359], [4.615, 0.168, -11.212], [3.386, 6.65, -10.934], [6.162, 3.617, -10.799], [0.732, 9.934, -10.764], [4.674, 5.002, -10.812], [2.333, 8.612, -10.687], [0.034, 1.715, -9.176], [3.379, 8.261, -8.955], [3.393, 1.926, -8.954], [3.384, 5.022, -8.931], [0.082, 8.414, -8.943], [6.713, 5.131, -8.938], [5.104, 1.705, -7.85], [1.693, 1.729, -7.834], [5.12, 8.485, -7.808], [1.643, 5.054, -7.751], [1.711, 8.388, -7.716], [5.069, 5.108, -7.716], [1.702, 0.004, -6.629], [5.077, 0.029, -6.624], [5.106, 3.382, -6.585], [1.674, 3.367, -6.57], [5.077, 6.796, -6.555], [1.676, 6.735, -6.528], [3.384, 0.016, -5.408], [3.392, 3.372, -5.396], [3.383, 6.77, -5.364], [0.006, 0.004, -5.416], [0.0, 3.388, -5.368], [-0.011, 6.767, -5.354], [3.387, 1.692, -4.192], [3.392, 5.069, -4.19], [3.381, 8.474, -4.194], [0.001, 1.688, -4.194], [-0.005, 5.074, -4.175], [0.002, 8.472, -4.191], [5.077, 8.461, -2.992], [5.077, 1.692, -2.992], [5.077, 5.077, -2.992], [1.692, 8.461, -2.992], [1.692, 1.692, -2.992], [1.692, 5.077, -2.992], [5.077, 0.0, -1.795], [5.077, 3.384, -1.795], [5.077, 6.769, -1.795], [1.692, 0.0, -1.795], [1.692, 3.384, -1.795], [1.692, 6.769, -1.795], [0.0, 6.769, -0.598], [0.0, 0.0, -0.598], [0.0, 3.384, -0.598], [3.384, 6.769, -0.598], [3.384, 0.0, -0.598], [3.384, 3.384, -0.598], [0.0, 8.461, 0.598], [0.0, 1.692, 0.598], [0.0, 5.077, 0.598], [3.384, 8.461, 0.598], [3.384, 1.692, 0.598], [3.384, 5.077, 0.598], [1.692, 5.077, 1.795], [1.692, 8.461, 1.795], [1.692, 1.692, 1.795], [5.077, 5.077, 1.795], [5.077, 8.461, 1.795], [5.077, 1.692, 1.795], [1.692, 6.769, 2.992], [1.692, 0.0, 2.992], [1.692, 3.384, 2.992], [5.077, 6.769, 2.992], [5.077, 0.0, 2.992], [5.077, 3.384, 2.992], [3.385, 3.383, 4.184], [3.384, 6.767, 4.183], [3.384, -0.002, 4.189], [-0.002, 3.383, 4.187], [-0.001, 6.769, 4.186], [-0.001, -0.002, 4.196], [3.386, 5.076, 5.377], [3.384, 8.454, 5.38], [3.385, 1.696, 5.382], [-0.002, 5.077, 5.378], [-0.001, 8.454, 5.393], [-0.002, 1.697, 5.391], [1.69, 5.069, 6.565], [5.076, 5.081, 6.574], [1.699, 1.694, 6.58], [5.065, 8.455, 6.584], [1.701, 8.443, 6.583], [5.068, 1.703, 6.587], [1.705, 10.146, 7.758], [5.066, 0.002, 7.765], [1.695, 3.396, 7.775], [1.692, 6.735, 7.78], [5.069, 6.76, 7.786], [5.074, 3.409, 7.787], [0.004, 10.142, 8.917], [6.766, 6.759, 8.972], [0.008, 3.385, 8.974], [3.382, 10.152, 8.986], [3.374, 3.426, 8.985], [3.376, 6.726, 8.994], [0.022, 1.65, 10.105], [0.011, 8.482, 10.116], [3.394, 1.749, 10.154], [3.358, 8.416, 10.155], [6.758, 5.077, 10.183], [3.372, 5.07, 10.288], [5.091, 8.378, 11.278], [5.121, 1.652, 11.303], [1.691, 1.738, 11.328], [1.662, 8.515, 11.372], [1.624, 5.124, 11.46], [5.109, 5.036, 11.472], [4.798, 10.076, 12.349], [1.942, 0.077, 12.552], [1.363, 3.388, 12.558], [5.283, 6.771, 12.595], [5.456, 3.164, 12.696], [1.425, 6.967, 12.72], [6.592, 0.113, 13.959], [3.395, 4.99, 14.201], [5.425, 2.116, 15.012], [4.041, 8.664, 14.979], [0.997, 8.281, 15.008], [6.709, 5.208, 15.098], [2.094, 1.73, 15.334], [6.403, 10.078, 16.445], [2.192, 6.465, 16.453], [4.449, 3.838, 16.716], [4.516, 6.401, 17.128], [2.102, 9.377, 17.261], [4.233, 1.16, 17.228], [2.022, 4.011, 17.309], [6.632, 2.413, 17.393], [0.085, 7.652, 17.4], [6.464, 5.01, 17.963], [4.616, 8.826, 17.927], [2.061, 1.605, 18.526], [2.165, 6.697, 19.466], [4.484, 3.348, 19.714], [6.619, -0.038, 19.753], [0.873, 3.547, 19.735], [3.238, -0.319, 19.738], [5.582, 6.91, 19.547], [6.672, 5.351, 21.385], [2.267, 1.738, 21.14], [4.101, 7.976, 21.412], [1.958, 4.126, 22.157], [4.423, 0.468, 21.938], [6.615, 7.886, 21.826], [4.318, 5.451, 22.035], [6.662, 2.52, 22.102], [2.015, 9.399, 22.011], [2.085, 6.687, 22.495], [4.124, 2.931, 22.683], [6.613, 0.04, 23.087], [4.343, 8.35, 24.317], [6.56, 4.973, 24.476], [2.102, 1.606, 24.415], [3.203, 4.957, 24.373], [5.552, 1.92, 24.474], [0.875, 8.127, 24.269]]}, "structure_relaxed_in_r2scan": {"lattice_angstrom": [[6.769, 0.0, 0.0], [0.0, 10.154, 0.0], [-0.196, 3.313, 40.421]], "species": ["Ir", "Ir", "Ir", "Ir", "Ir", "Ir", "Ir", "Ir", "Ir", "Ir", "Ir", "Ir", "La", "La", "La", "Ir", "Ir", "Ir", "B", "B", "As", "As", "As", "As", "As", "As", "B", "B", "B", "B", "B", "B", "As", "As", "As", "As", "As", "As", "B", "B", "B", "B", "B", "B", "As", "As", "As", "As", "As", "As", "B", "B", "B", "B", "B", "B", "As", "As", "As", "As", "As", "As", "B", "B", "B", "B", "B", "B", "As", "As", "As", "As", "As", "As", "B", "B", "B", "B", "B", "B", "As", "As", "As", "As", "As", "As", "B", "B", "B", "B", "B", "B", "As", "As", "As", "As", "As", "As", "B", "B", "B", "B", "B", "B", "As", "As", "As", "As", "As", "As", "B", "B", "B", "B", "B", "B", "As", "As", "As", "As", "As", "As", "B", "B", "B", "B", "B", "B", "As", "As", "As", "As", "As", "As", "As", "La", "Ir", "La", "Ir", "La", "La", "Ir", "Ir", "Ir", "Ir", "Ir", "Ir", "Ir", "Ir", "Ir", "Ir", "Ir", "Ir", "La", "La", "La", "Ir", "Ir", "Ir", "Ir", "Ir", "Ir", "Ir", "Ir", "Ir", "Ir", "Ir", "Ir", "Ir", "Ir", "Ir", "La", "La", "La", "Ir", "Ir", "Ir"], "cartesian_positions_angstrom": [[0.053, 6.738, -14.691], [2.498, 3.56, -14.279], [4.296, 9.982, -14.162], [4.69, 2.391, -13.71], [2.098, 0.989, -13.661], [6.771, 4.208, -13.704], [0.042, 9.31, -13.576], [4.585, 7.443, -13.592], [2.241, 6.083, -13.564], [4.391, 4.809, -12.769], [2.451, 8.728, -12.713], [-0.002, 1.699, -12.46], [0.015, 6.781, -11.591], [2.207, 3.332, -11.372], [4.583, 0.125, -11.27], [3.372, 6.721, -11.018], [6.144, 3.631, -10.77], [0.666, 9.909, -10.757], [4.643, 5.022, -10.82], [2.214, 8.541, -10.756], [0.011, 1.701, -9.163], [3.367, 8.37, -8.981], [3.382, 1.809, -8.979], [3.406, 5.064, -8.982], [0.078, 8.352, -8.932], [6.707, 5.184, -8.934], [5.102, 1.693, -7.856], [1.675, 1.709, -7.847], [5.119, 8.462, -7.803], [1.66, 5.074, -7.788], [1.718, 8.397, -7.722], [5.061, 5.122, -7.728], [1.69, 0.004, -6.617], [5.083, 0.017, -6.62], [5.094, 3.38, -6.602], [1.679, 3.372, -6.598], [5.068, 6.793, -6.547], [1.698, 6.738, -6.537], [3.384, 0.011, -5.409], [3.389, 3.373, -5.404], [3.386, 6.768, -5.354], [0.002, -0.006, -5.403], [-0.0, 3.394, -5.384], [-0.001, 6.765, -5.361], [3.385, 1.691, -4.197], [3.391, 5.067, -4.189], [3.38, 8.472, -4.191], [0.0, 1.692, -4.199], [-0.004, 5.075, -4.179], [0.002, 8.465, -4.188], [5.077, 8.461, -2.992], [5.077, 1.692, -2.992], [5.077, 5.077, -2.992], [1.692, 8.461, -2.992], [1.692, 1.692, -2.992], [1.692, 5.077, -2.992], [5.077, 0.0, -1.795], [5.077, 3.384, -1.795], [5.077, 6.769, -1.795], [1.692, 0.0, -1.795], [1.692, 3.384, -1.795], [1.692, 6.769, -1.795], [0.0, 6.769, -0.598], [0.0, 0.0, -0.598], [0.0, 3.384, -0.598], [3.384, 6.769, -0.598], [3.384, 0.0, -0.598], [3.384, 3.384, -0.598], [0.0, 8.461, 0.598], [0.0, 1.692, 0.598], [0.0, 5.077, 0.598], [3.384, 8.461, 0.598], [3.384, 1.692, 0.598], [3.384, 5.077, 0.598], [1.692, 5.077, 1.795], [1.692, 8.461, 1.795], [1.692, 1.692, 1.795], [5.077, 5.077, 1.795], [5.077, 8.461, 1.795], [5.077, 1.692, 1.795], [1.692, 6.769, 2.992], [1.692, 0.0, 2.992], [1.692, 3.384, 2.992], [5.077, 6.769, 2.992], [5.077, 0.0, 2.992], [5.077, 3.384, 2.992], [3.386, 3.387, 4.185], [3.386, 6.766, 4.186], [3.384, 0.002, 4.19], [-0.001, 3.382, 4.192], [-0.0, 6.772, 4.192], [-0.001, 0.002, 4.197], [3.389, 5.076, 5.381], [3.385, 8.455, 5.378], [3.387, 1.7, 5.381], [-0.001, 5.076, 5.381], [-0.001, 8.46, 5.398], [-0.003, 1.696, 5.4], [1.694, 5.075, 6.568], [5.079, 5.087, 6.583], [1.705, 1.696, 6.583], [5.063, 8.455, 6.588], [1.706, 8.444, 6.586], [5.062, 1.706, 6.596], [1.711, 10.148, 7.761], [5.062, 0.002, 7.772], [1.701, 3.398, 7.774], [1.696, 6.739, 7.784], [5.068, 6.765, 7.798], [5.074, 3.412, 7.793], [0.008, 10.157, 8.91], [6.773, 6.766, 8.977], [0.015, 3.375, 8.971], [3.38, 10.161, 9.004], [3.376, 3.418, 8.996], [3.372, 6.738, 9.008], [0.035, 1.654, 10.125], [0.009, 8.499, 10.11], [3.402, 1.75, 10.182], [3.356, 8.418, 10.181], [6.755, 5.066, 10.173], [3.368, 5.074, 10.288], [5.106, 8.405, 11.282], [5.138, 1.647, 11.32], [1.702, 1.726, 11.364], [1.642, 8.539, 11.389], [1.599, 5.129, 11.468], [5.127, 5.015, 11.467], [4.817, 10.083, 12.397], [1.964, 0.078, 12.613], [1.332, 3.393, 12.591], [5.382, 6.766, 12.568], [5.484, 3.154, 12.714], [1.237, 6.976, 12.703], [6.613, 0.102, 13.969], [3.408, 4.965, 14.308], [5.398, 2.101, 15.035], [4.016, 8.686, 15.029], [0.913, 8.212, 14.963], [6.714, 5.15, 15.244], [2.057, 1.704, 15.453], [6.383, 10.054, 16.455], [2.202, 6.484, 16.436], [4.424, 3.804, 16.757], [4.465, 6.347, 17.271], [2.056, 9.332, 17.302], [4.261, 1.136, 17.328], [1.996, 4.014, 17.403], [6.597, 2.428, 17.483], [0.031, 7.627, 17.384], [6.433, 5.0, 18.064], [4.58, 8.791, 17.955], [2.055, 1.589, 18.613], [2.07, 6.73, 19.512], [4.456, 3.409, 19.799], [6.592, -0.013, 19.754], [0.828, 3.497, 19.808], [3.22, -0.333, 19.765], [5.586, 6.926, 19.631], [6.692, 5.356, 21.497], [2.322, 1.75, 21.22], [4.062, 7.959, 21.486], [1.971, 4.117, 22.236], [4.442, 0.41, 21.992], [6.541, 7.884, 21.987], [4.333, 5.456, 22.185], [6.668, 2.492, 22.18], [1.992, 9.399, 22.042], [2.085, 6.686, 22.555], [4.143, 2.908, 22.742], [6.618, 0.037, 23.213], [4.327, 8.325, 24.437], [6.575, 4.955, 24.56], [2.111, 1.639, 24.485], [3.188, 4.943, 24.495], [5.493, 1.884, 24.574], [0.977, 8.145, 24.374]]}}, {"contact_face": "(10-11)", "contact_strains_percent": [5.1, -3.5], "area_angstrom2": 68.7, "formula": "As54B49Ir45La13", "electron_barrier_eV": 1.07, "hole_barrier_eV": 0.69, "interface_energy_J_per_m2": 0.13, "rough_electron_barriers_at_the_semiconductors_upper_and_lower_faces_from_the_field_in_its_middle_eV": [0.95, 1.2], "k_mesh": [4, 4, 1], "largest_force_eV_per_angstrom": 0.075, "relaxation_settled": true, "thickest_mixed_layer_angstrom": 0.1, "contact_atoms": 58, "contact_atoms_over_3.6_angstrom_from_the_semiconductors": 44, "structure_from_the_learned_potential": {"lattice_angstrom": [[-6.769, 0.0, 0.0], [-3.384, -10.154, 0.0], [3.343, 2.134, 37.423]], "species": ["La", "La", "Ir", "Ir", "Ir", "Ir", "Ir", "Ir", "Ir", "Ir", "Ir", "Ir", "La", "Ir", "La", "Ir", "Ir", "Ir", "B", "La", "As", "As", "As", "As", "As", "As", "B", "B", "B", "B", "B", "B", "As", "As", "As", "As", "As", "As", "B", "B", "B", "B", "B", "B", "As", "As", "As", "As", "As", "As", "B", "B", "B", "B", "B", "B", "As", "As", "As", "As", "As", "As", "B", "B", "B", "B", "B", "B", "As", "As", "As", "As", "As", "As", "B", "B", "B", "B", "B", "B", "As", "As", "As", "As", "As", "As", "B", "B", "B", "B", "B", "B", "As", "As", "As", "As", "As", "As", "B", "B", "B", "B", "B", "B", "As", "As", "As", "As", "As", "As", "B", "B", "B", "B", "B", "B", "As", "As", "As", "As", "As", "As", "La", "La", "Ir", "Ir", "La", "La", "Ir", "Ir", "Ir", "Ir", "Ir", "Ir", "Ir", "Ir", "Ir", "Ir", "Ir", "La", "La", "Ir", "Ir", "Ir", "Ir", "Ir", "Ir", "Ir", "Ir", "Ir", "Ir", "La", "La", "Ir", "Ir", "Ir", "Ir", "Ir", "Ir", "Ir", "Ir"], "cartesian_positions_angstrom": [[-4.185, -5.909, -14.635], [-6.288, -1.056, -14.696], [-7.812, -5.938, -14.441], [-2.838, -0.868, -14.617], [-6.894, -8.515, -14.454], [-1.8, -3.316, -14.508], [-8.964, -7.801, -12.999], [-4.61, -8.518, -13.028], [-6.399, -3.974, -13.037], [-3.788, -2.673, -12.857], [-8.004, -10.206, -12.814], [-2.503, -5.022, -12.524], [-6.606, -6.823, -11.704], [-5.898, -1.946, -11.394], [-2.329, -0.205, -11.376], [-4.638, -4.438, -11.1], [-9.799, -9.533, -11.001], [-3.502, -6.86, -10.886], [-4.07, -2.504, -10.715], [-1.45, -3.656, -10.481], [-6.644, -1.306, -9.146], [-3.528, -5.304, -8.978], [-3.371, -8.324, -8.944], [-3.445, -1.444, -8.988], [-6.763, -8.229, -8.924], [-6.72, -5.617, -8.866], [-1.658, -1.648, -7.941], [-1.713, -5.148, -7.806], [-5.086, -1.617, -7.802], [-5.08, -8.427, -7.733], [-8.453, -8.405, -7.738], [-5.103, -5.19, -7.679], [-1.66, -3.375, -6.703], [-5.106, -3.377, -6.653], [-5.066, -10.153, -6.613], [-8.456, -10.122, -6.564], [-8.494, -6.767, -6.505], [-5.056, -6.804, -6.451], [-6.78, -6.772, -5.334], [-6.773, -3.383, -5.427], [-3.383, -6.775, -5.302], [-3.381, -3.369, -5.465], [-3.375, 0.0, -5.391], [-6.769, 0.002, -5.389], [-6.772, -5.062, -4.188], [-6.772, -1.696, -4.201], [-3.379, -5.049, -4.194], [-3.379, -1.697, -4.21], [-6.77, -8.471, -4.174], [-3.383, -8.475, -4.162], [-5.077, -8.461, -2.992], [-5.077, -5.077, -2.992], [-8.461, -8.461, -2.992], [-8.461, -5.077, -2.992], [-1.692, -1.692, -2.992], [-5.077, -1.692, -2.992], [-5.077, -6.769, -1.795], [-5.077, -3.384, -1.795], [-8.461, -6.769, -1.795], [-1.692, -3.384, -1.795], [-5.077, -10.154, -1.795], [-8.461, -10.154, -1.795], [-6.769, 0.0, -0.598], [-3.384, -6.769, -0.598], [-3.384, 0.0, -0.598], [-6.769, -6.769, -0.598], [-6.769, -3.384, -0.598], [-3.384, -3.384, -0.598], [-3.384, -8.461, 0.598], [-3.384, -5.077, 0.598], [-6.769, -8.461, 0.598], [-6.769, -5.077, 0.598], [-6.769, -1.692, 0.598], [-3.384, -1.692, 0.598], [-5.077, -1.692, 1.795], [-8.461, -8.461, 1.795], [-1.692, -1.692, 1.795], [-5.077, -8.461, 1.795], [-5.077, -5.077, 1.795], [-8.461, -5.077, 1.795], [-5.077, 0.0, 2.992], [-8.461, -6.769, 2.992], [-1.692, 0.0, 2.992], [-5.077, -6.769, 2.992], [-5.077, -3.384, 2.992], [-1.692, -3.384, 2.992], [-3.382, -3.387, 4.186], [-3.386, -0.002, 4.185], [-6.773, -3.386, 4.186], [-6.769, -0.003, 4.185], [-3.381, -6.769, 4.188], [-6.773, -6.767, 4.19], [-3.382, -1.696, 5.378], [-6.774, -8.462, 5.379], [-6.774, -1.697, 5.379], [-3.382, -8.462, 5.378], [-3.365, -5.076, 5.39], [-6.786, -5.072, 5.393], [-5.072, -5.068, 6.531], [-5.078, -8.51, 6.564], [-5.08, -1.652, 6.566], [-1.694, -1.738, 6.576], [-8.464, -8.427, 6.579], [-1.694, -5.073, 6.658], [-5.077, -6.78, 7.663], [-5.069, -3.361, 7.694], [-1.7, -0.098, 7.76], [-8.468, -10.075, 7.765], [-8.465, -6.776, 7.862], [-1.697, -3.374, 7.881], [-0.008, -0.032, 8.964], [-6.66, -6.777, 8.963], [-3.396, -0.035, 8.96], [-3.499, -6.777, 8.974], [-6.665, -3.369, 8.988], [-3.487, -3.345, 9.015], [-6.346, -8.523, 10.122], [-6.371, -5.094, 10.156], [-3.856, -8.531, 10.148], [-3.792, -5.082, 10.169], [-6.342, -1.646, 10.196], [-3.801, -1.602, 10.253], [-8.499, -7.038, 11.451], [-1.675, -3.366, 11.561], [-5.129, -8.34, 12.474], [-3.111, -0.399, 13.367], [-6.84, -0.47, 13.48], [-5.059, -5.382, 13.658], [-8.321, -5.486, 13.825], [-7.486, -7.947, 13.829], [-2.472, -2.845, 13.974], [-3.245, -7.604, 14.224], [-4.801, -2.196, 14.591], [-6.976, -3.45, 14.978], [-5.456, -8.852, 15.121], [-7.854, -9.999, 15.456], [-2.478, -4.559, 15.959], [-3.223, -9.102, 16.466], [-4.907, -4.028, 16.581], [-2.506, -1.612, 16.842], [-7.584, -6.915, 16.704], [-6.028, -1.616, 16.872], [-4.194, -6.687, 16.624], [-5.432, -8.899, 17.783], [-7.335, -3.913, 17.595], [-7.967, -9.644, 18.086], [-3.088, -4.863, 18.399], [-0.29, -0.36, 18.871], [-5.539, -5.598, 18.629], [-2.774, -0.269, 19.878], [-7.742, -5.324, 19.847], [-5.198, -2.716, 19.748], [-3.522, -7.58, 19.834], [-1.575, -2.66, 19.67], [-6.818, -7.775, 19.73], [-8.573, -9.887, 20.626], [-3.151, -4.524, 20.958], [-0.661, -0.771, 21.476], [-5.553, -5.743, 21.333], [-2.996, -2.031, 21.79], [-8.059, -6.851, 21.87]]}, "structure_relaxed_in_r2scan": {"lattice_angstrom": [[-6.769, 0.0, 0.0], [-3.384, -10.154, 0.0], [3.464, 2.236, 37.667]], "species": ["La", "La", "Ir", "Ir", "Ir", "Ir", "Ir", "Ir", "Ir", "Ir", "Ir", "Ir", "La", "Ir", "La", "Ir", "Ir", "Ir", "B", "La", "As", "As", "As", "As", "As", "As", "B", "B", "B", "B", "B", "B", "As", "As", "As", "As", "As", "As", "B", "B", "B", "B", "B", "B", "As", "As", "As", "As", "As", "As", "B", "B", "B", "B", "B", "B", "As", "As", "As", "As", "As", "As", "B", "B", "B", "B", "B", "B", "As", "As", "As", "As", "As", "As", "B", "B", "B", "B", "B", "B", "As", "As", "As", "As", "As", "As", "B", "B", "B", "B", "B", "B", "As", "As", "As", "As", "As", "As", "B", "B", "B", "B", "B", "B", "As", "As", "As", "As", "As", "As", "B", "B", "B", "B", "B", "B", "As", "As", "As", "As", "As", "As", "La", "La", "Ir", "Ir", "La", "La", "Ir", "Ir", "Ir", "Ir", "Ir", "Ir", "Ir", "Ir", "Ir", "Ir", "Ir", "La", "La", "Ir", "Ir", "Ir", "Ir", "Ir", "Ir", "Ir", "Ir", "Ir", "Ir", "La", "La", "Ir", "Ir", "Ir", "Ir", "Ir", "Ir", "Ir", "Ir"], "cartesian_positions_angstrom": [[-4.228, -5.924, -14.774], [-6.296, -1.05, -14.785], [-7.843, -5.938, -14.479], [-2.933, -0.905, -14.616], [-6.936, -8.507, -14.456], [-1.814, -3.329, -14.508], [-9.019, -7.767, -13.024], [-4.586, -8.597, -13.172], [-6.324, -3.913, -13.137], [-3.848, -2.729, -12.905], [-8.097, -10.188, -12.835], [-2.627, -5.098, -12.596], [-6.541, -6.802, -11.81], [-5.874, -1.944, -11.4], [-2.39, -0.212, -11.431], [-4.667, -4.45, -11.048], [-9.915, -9.604, -10.915], [-3.492, -6.919, -10.849], [-4.076, -2.52, -10.73], [-1.452, -3.704, -10.676], [-6.656, -1.354, -9.168], [-3.521, -5.289, -9.003], [-3.405, -8.334, -8.914], [-3.447, -1.439, -8.988], [-6.761, -8.239, -8.956], [-6.696, -5.574, -8.922], [-1.66, -1.671, -7.944], [-1.698, -5.139, -7.844], [-5.096, -1.637, -7.807], [-5.097, -8.429, -7.728], [-8.454, -8.402, -7.758], [-5.091, -5.188, -7.697], [-1.663, -3.385, -6.7], [-5.103, -3.389, -6.651], [-5.071, -10.163, -6.619], [-8.463, -10.123, -6.582], [-8.487, -6.759, -6.533], [-5.064, -6.803, -6.461], [-6.784, -6.766, -5.342], [-6.773, -3.389, -5.425], [-3.378, -6.772, -5.316], [-3.38, -3.377, -5.461], [-3.38, -0.003, -5.398], [-6.774, 0.005, -5.391], [-6.773, -5.064, -4.186], [-6.772, -1.699, -4.207], [-3.379, -5.055, -4.193], [-3.381, -1.7, -4.214], [-6.771, -8.469, -4.183], [-3.382, -8.471, -4.169], [-5.077, -8.461, -2.992], [-5.077, -5.077, -2.992], [-8.461, -8.461, -2.992], [-8.461, -5.077, -2.992], [-1.692, -1.692, -2.992], [-5.077, -1.692, -2.992], [-5.077, -6.769, -1.795], [-5.077, -3.384, -1.795], [-8.461, -6.769, -1.795], [-1.692, -3.384, -1.795], [-5.077, -10.154, -1.795], [-8.461, -10.154, -1.795], [-6.769, 0.0, -0.598], [-3.384, -6.769, -0.598], [-3.384, 0.0, -0.598], [-6.769, -6.769, -0.598], [-6.769, -3.384, -0.598], [-3.384, -3.384, -0.598], [-3.384, -8.461, 0.598], [-3.384, -5.077, 0.598], [-6.769, -8.461, 0.598], [-6.769, -5.077, 0.598], [-6.769, -1.692, 0.598], [-3.384, -1.692, 0.598], [-5.077, -1.692, 1.795], [-8.461, -8.461, 1.795], [-1.692, -1.692, 1.795], [-5.077, -8.461, 1.795], [-5.077, -5.077, 1.795], [-8.461, -5.077, 1.795], [-5.077, 0.0, 2.992], [-8.461, -6.769, 2.992], [-1.692, 0.0, 2.992], [-5.077, -6.769, 2.992], [-5.077, -3.384, 2.992], [-1.692, -3.384, 2.992], [-3.381, -3.382, 4.192], [-3.385, -0.0, 4.191], [-6.773, -3.384, 4.191], [-6.768, -0.001, 4.189], [-3.382, -6.771, 4.192], [-6.772, -6.769, 4.19], [-3.382, -1.691, 5.391], [-6.774, -8.462, 5.39], [-6.775, -1.692, 5.388], [-3.38, -8.464, 5.39], [-3.37, -5.078, 5.392], [-6.787, -5.08, 5.391], [-5.079, -5.08, 6.536], [-5.077, -8.505, 6.579], [-5.081, -1.642, 6.576], [-1.693, -1.733, 6.594], [-8.462, -8.42, 6.601], [-1.693, -5.075, 6.653], [-5.078, -6.787, 7.702], [-5.079, -3.367, 7.689], [-1.694, -0.081, 7.787], [-8.463, -10.071, 7.796], [-8.463, -6.768, 7.883], [-1.695, -3.386, 7.872], [-0.006, -0.02, 9.002], [-6.656, -6.784, 9.005], [-3.383, -0.022, 8.996], [-3.498, -6.784, 9.008], [-6.663, -3.359, 8.993], [-3.497, -3.356, 8.983], [-6.335, -8.517, 10.222], [-6.342, -5.071, 10.181], [-3.833, -8.518, 10.233], [-3.818, -5.075, 10.181], [-6.336, -1.648, 10.224], [-3.792, -1.647, 10.215], [-8.478, -7.006, 11.619], [-1.72, -3.345, 11.697], [-5.111, -8.269, 12.616], [-3.08, -0.212, 13.604], [-6.76, -0.362, 13.661], [-5.122, -5.314, 13.884], [-8.384, -5.347, 13.923], [-7.476, -7.836, 14.029], [-2.45, -2.721, 14.085], [-3.222, -7.486, 14.4], [-4.744, -2.045, 14.76], [-6.971, -3.293, 15.19], [-5.4, -8.603, 15.33], [-7.804, -9.901, 15.7], [-2.423, -4.417, 16.119], [-3.188, -9.003, 16.673], [-4.86, -3.913, 16.743], [-2.415, -1.471, 16.992], [-7.61, -6.827, 16.938], [-5.937, -1.514, 17.06], [-4.175, -6.573, 16.821], [-5.377, -8.826, 17.975], [-7.301, -3.848, 17.761], [-7.906, -9.581, 18.315], [-3.042, -4.713, 18.559], [-0.215, -0.207, 19.086], [-5.511, -5.446, 18.794], [-2.682, -0.147, 20.061], [-7.698, -5.23, 20.053], [-5.145, -2.59, 19.925], [-3.462, -7.458, 20.022], [-1.544, -2.549, 19.831], [-6.733, -7.655, 19.883], [-8.496, -9.765, 20.854], [-3.094, -4.366, 21.118], [-0.572, -0.668, 21.669], [-5.484, -5.632, 21.522], [-2.941, -1.933, 21.95], [-8.013, -6.862, 22.012]]}}], "notes_on_the_results": {"notes": ["in cells 1, 2 and 3 the two interfaces together are rich in the semiconductor's anions, as the search could choose among a face's endings and add atoms; a real contact with fewer to draw on could have another barrier", "in 1 of its 3 cells the two crystals have mixed, so the interface isn't abrupt: the barrier there is that of the mixed layer found, and not of the contact's own crystal and face, and the interface energy includes the heat of that reaction, as far as this thin cell and short search let it go", "the search could add or remove atoms at the chemical potentials given, as if from a reservoir, and the interface energy includes what that gained; had the two crystals been their only source, with pure elements left over, the same cells would give 0.23 J/m², or less if those elements reacted in turn"]}, "run_times": ["structure search with the learned potential PET-MAD, 3 runs (122 to 177 atoms): 812 to 1,061 s each on 16 vCPUs (AMD EPYC).", "r²SCAN relaxation in our DFT code, 3 runs (122 to 177 atoms): 359 to 792 s each on 16 vCPUs (AMD EPYC, Intel Xeon).", "r²SCAN single point in our DFT code (122 atoms): 802 s on 16 vCPUs (Intel Xeon).", "r²SCAN single point in our DFT code (177 atoms): 184 s on 60 vCPUs (AMD EPYC).", "r²SCAN single point in our DFT code (161 atoms): 374 s on 16 vCPUs (AMD EPYC)."]}